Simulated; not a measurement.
{"formula": "Rb2NaYCl6", "space_group": "P2_1/c", "property": "electric field gradients and quadrupole couplings", "method": {"name": "r²SCAN+rVV10", "program": "dft", "known_error": "In our tests on 74 crystals, 83 quadrupole couplings of various elements lay typically 10% from the measured ones, and within 25% four times in five, though small ones can be far off."}, "notes": ["The gradients are for atoms at rest. Vzz is the tensor's principal value of largest size. A coupling is the size of eQVzz/h, for the isotope's tabulated quadrupole moment Q (Stone, IAEA, INDC(NDS)-0833, 2021). A site's number counts its element's sites in the structure's order.", "The remaining notes are on the crystal's structure and ground state.", "The gap of a halide in r²SCAN+rVV10 is typically 25 to 35% too narrow, by our tests."], "caution": "Some of these results are doubtful; see the notes after them.", "structure": {"cell": {"a": 7.32, "b": 7.499, "c": 12.782, "beta": 124.66}, "sites": [["Rb", "4e", 0.2359, 0.0519, 0.7497], ["Na", "2a", 0, 0, 0], ["Y", "2d", 0.5, 0, 0.5], ["Cl", "4e", 0.1751, 0.2003, 0.4654], ["Cl", "4e", 0.2685, 0.7115, 0.467], ["Cl", "4e", 0.3209, 0.009, 0.2546]], "relaxed_in": "r²SCAN+rVV10", "starting_structure": "a calculated one from the Alexandria database"}, "values": {"sites": {"Rb": {"Vzz_1e21_V_per_m2": 1.51, "asymmetry": 0.76, "isotope": "87Rb", "quadrupole_coupling_size_MHz": 4.89, "highest_NQR_line_MHz": 2.67}, "Na": {"Vzz_1e21_V_per_m2": -0.076, "asymmetry": 0.4, "isotope": "23Na", "quadrupole_coupling_size_MHz": 0.19, "highest_NQR_line_MHz": 0.098}, "Y": {"Vzz_1e21_V_per_m2": 0.36, "asymmetry": 0.82}, "Cl1": {"Vzz_1e21_V_per_m2": 3.4, "asymmetry": 0.27, "Vzz_axis": "towards a neighbouring Y", "isotope": "35Cl", "quadrupole_coupling_size_MHz": 6.71, "highest_NQR_line_MHz": 3.4}, "Cl2": {"Vzz_1e21_V_per_m2": 3.56, "asymmetry": 0.28, "Vzz_axis": "towards a neighbouring Y", "isotope": "35Cl", "quadrupole_coupling_size_MHz": 7.03, "highest_NQR_line_MHz": 3.56}, "Cl3": {"Vzz_1e21_V_per_m2": 3.45, "asymmetry": 0.15, "Vzz_axis": "towards a neighbouring Y", "isotope": "35Cl", "quadrupole_coupling_size_MHz": 6.82, "highest_NQR_line_MHz": 3.42}}}, "ground_state": {"method": "r²SCAN+rVV10", "program": "dft", "energy_above_hull_meV_per_atom": 0, "magnetic_order": "none"}, "notes_on_the_results": {"notes": ["By Löwdin's projections, Cl1's p orbital along the axis of Vzz holds 1.82 electrons, and the two across it 1.90 each on average; Cl2's p orbital along the axis of Vzz holds 1.82 electrons, and the two across it 1.91 each on average; Cl3's p orbital along the axis of Vzz holds 1.82 electrons, and the two across it 1.90 each on average. These counts move charge from anions to cations, so they compare only between sites with like neighbours, and to about 0.03 electron. In our tests an imbalance of under 0.2 electron followed the gradient poorly.", "Where the asymmetry is near 1, Vzz's sign and axis say little.", "The remaining notes are on the crystal's structure and ground state.", "Learned potentials relaxed some other structures of this formula and put them higher, and DFT didn't calculate them, so one may still be lower."]}, "run_times": {"this_property": ["r²SCAN+rVV10 single point with electric field gradients (20 atoms, 72 k-points): 8 s on 16 vCPUs (AMD EPYC).", "r²SCAN+rVV10 single point (20 atoms, 72 k-points): 21 s on 16 vCPUs (Intel Xeon).", "Together these used 7.7 vCPU-minutes."]}}